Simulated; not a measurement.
{"material": "I4/mmm La₂BiO₂(101) on Cmcm ZrSi(010)", "family": "joints between two conductors", "design": {"substrate": "ZrSi", "film": "La2BiO2", "fit": 1}, "method": "One abrupt interface between two stoichiometric slabs in vacuum, at 0 K, with the film strained to the substrate. Indices are on the axes of each space group's standard setting. Each crystal was relaxed beforehand in r²SCAN+rVV10 in VASP. The learned potential PET-MAD ranked its faces and endings, and with D3 chose the arrangement, and but for magnetic metals and some other magnets set the film's thinning and inner displacements and each slab's far face, which DFT holds as they are. r²SCAN+rVV10 in our DFT code (PAW, 480 eV, dipole correction) relaxed up to 6 Å on each side of the interface, and the same atoms of each slab alone, for up to three pairs of endings. The values are those of the pair with the highest work of separation less the cost of its two cuts, which is the potential's less what the bare slabs gain in DFT.", "check_against_measurements": {"summary": "The works were compared with published values for 30 pairs. The 6 pairs of solid elements, whose values rest on estimated surface energies, were 0.27 J/m² off (root mean square), but the 24 of a metal on a carbide, nitride or boride, mostly measured as liquid drops and then raised by 28% (the median by which the solid metals' calculated surface energies exceed their liquids' measured surface tensions), were 1.3 J/m² too high on average, and their differences hardly beat predicting none (1.15 against 1.26 J/m²). The work functions of 41 faces, nearly all of elements, were 0.31 eV off, and 0.11 eV too low on average. Works between other compounds, and the distance, are unchecked. About a fifth of the library was added after this comparison: most of its magnets, ordered alloys and semimetals, every crystal of over 24 atoms, and those with Pr, Nd or a noble gas.", "properties": {"work of separation": {"bar": "missed, with an error in a change of 1.18 J/m², against a bar of 0.45 and 1.44 for predicting no change", "least_change_taken_as_resolved": "1.45 J/m²"}, "contact potential": {"bar": "missed, with an error in a change of 0.41 eV, against a bar of 0.30 and 0.82 for predicting no change", "least_change_taken_as_resolved": "0.45 eV"}}}, "warnings": ["Nothing tests how far the two crystals would react in time, or whether this interface could be grown. Other faces, endings or oxygen contents can give very different values."], "substrate": {"formula": "ZrSi", "space_group": "Cmcm", "lattice_lengths_A": [3.763, 9.933, 3.751], "face": "(010)", "cells_in_the_ending": 1, "outer_planes_before_relaxing": "Si, Zr at 0.7 Å, Zr at 2.7 Å", "on_the_relaxed_bare_face": "each element's outermost atom lies at a depth of 0.0 Å for Si and 0.5 Å for Zr", "bare_work_function_eV": 4.54}, "film": {"formula": "La2BiO2", "space_group": "I4/mmm", "lattice_lengths_A": [4.058, 4.058, 14.129], "face": "(101)", "cells_in_the_ending": 1, "outer_planes_before_relaxing": "Bi, O at 1.0 Å, La at 1.3 Å, La at 2.6 Å", "on_the_relaxed_bare_face": "each element's outermost atom lies at a depth of 0.0 Å for Bi, 0.1 Å for O and 0.3 Å for La", "note": "The lattice lengths are the unstrained crystal's, and the bare levels the strained film's.", "bare_work_function_eV": 3.3}, "fit": "4 cells of La₂BiO₂(101) on 8 of ZrSi(010), with [11-1] along [001], in 112.9 Å² and 156 atoms; the film is strained by −0.8% and −4.6% in the plane and +3.6% along its normal", "values": {"work_of_separation_J_per_m2": 1.33, "shortest_distance_across_A": 2.64, "contact_potential_eV": -1.23}, "standard_errors": {"work_of_separation_J_per_m2": 0.01, "contact_potential_eV": 0.44, "shortest_distance_across_A": 0.28}, "definitions": {"work_of_separation_J_per_m2": "The energy to part the interface into two relaxed slabs, with the film still strained.", "shortest_distance_across_A": "The shortest distance between an atom of the substrate and one of the film.", "contact_potential_eV": "The film's work function less the substrate's, on the bare faces that join.", "standard_errors": "Rough allowances for tied endings, a field in a slab, charge in r²SCAN's bands or a semimetal's gap on the k-mesh. They aren't statistical, and leave out the method's own error."}, "search": ["the learned potential PET-MAD, with D3's dispersion, relaxed 32 placings of 2 pairs of endings, and has a work of separation of 1.35 J/m² for this one", "ZrSi ends, before relaxing and in one cell of its face, in Si, Zr at 0.7 Å, Zr at 2.7 Å", "La₂BiO₂ ends, before relaxing and in one cell of its face, in Bi, O at 1.0 Å, La at 1.3 Å, La at 2.6 Å"], "other_endings": ["in the same DFT with La₂BiO₂ ending in O, La at 0.3 Å, La at 1.6 Å, O at 2.0 Å, which ranks 0.00 J/m² behind: contact potential −2.12 eV and work of separation 1.36 J/m², with a bare work function of 2.42 eV for La₂BiO₂ and O–Zr nearest across (its joined cell's furthest atom, of O, moved 1.72 Å; less sure, for a rearranged joined cell)", "another pair of endings ties with the first, in this ranking or in the potential's alone, so its values could have come first"], "bonding": "shortest distance across 2.64 Å (Bi–Si, the film's atom first); contacts within 1.17 times their covalent radii and 0.7 Å of both atoms' shortest: Bi–Si 6.2 per nm² at 2.64–2.90 Å, Bi–Zr 5.3 per nm² at 2.93–3.40 Å, La–Si 2.7 per nm² at 3.18–3.39 Å", "structure": {"cell_A": [[-7.501, 0.0, 0.0], [-3.751, -15.051, 0.0], [0.0, 0.0, 40.32]], "symbols": "Si Zr Zr Si Si Zr Zr Si Si Zr Zr Si Si Zr Zr Si Si Zr Zr Si Si Zr Zr Si Si Zr Zr Si Si Zr Zr Si Si Zr Zr Si Si Zr Zr Si Si Zr Zr Si Si Zr Zr Si Si Zr Zr Si Si Zr Zr Si Si Zr Zr Si Si Zr Zr Si Si Zr Zr Si Si Zr Zr Si Si Zr Zr Si Si Zr Zr Si Si Zr Zr Si Si Zr Zr Si Si Zr Zr Si Si Zr Zr Si O La La O Bi O La La O Bi O La La O Bi O La La O Bi O La La O Bi O La La O Bi O La La O Bi O La La O Bi O La La O Bi O La La O Bi O La La O Bi O La La O Bi", "substrate_atoms": 96, "positions_from_the_learned_potential_A": [[-6.57, -11.29, 7.07], [-4.69, -9.41, 7.58], [-6.56, -11.29, 9.77], [-4.69, -9.41, 10.37], [-6.56, -9.41, 11.93], [-4.69, -11.29, 12.6], [-6.56, -9.41, 14.68], [-4.69, -11.29, 15.35], [-6.56, -11.29, 16.93], [-4.68, -9.4, 17.51], [-6.54, -11.22, 19.73], [-4.65, -9.3, 20.15], [-6.57, -7.53, 7.07], [-4.69, -5.65, 7.58], [-6.56, -7.53, 9.77], [-4.69, -5.64, 10.37], [-6.56, -5.64, 11.93], [-4.69, -7.53, 12.6], [-6.56, -5.64, 14.68], [-4.69, -7.53, 15.35], [-6.57, -7.52, 16.9], [-4.69, -5.66, 17.51], [-6.62, -7.49, 19.64], [-4.68, -5.53, 20.2], [-6.57, -3.76, 7.07], [-4.69, -1.88, 7.58], [-6.56, -3.76, 9.77], [-4.69, -1.88, 10.37], [-6.56, -1.88, 11.93], [-4.69, -3.76, 12.6], [-6.56, -1.88, 14.68], [-4.69, -3.76, 15.35], [-6.56, -3.76, 16.89], [-4.69, -1.89, 17.53], [-6.58, -3.77, 19.61], [-4.61, -1.89, 20.25], [-2.81, -11.29, 7.07], [-8.44, -9.41, 7.58], [-2.81, -11.29, 9.77], [-8.44, -9.41, 10.37], [-2.81, -9.41, 11.93], [-8.44, -11.29, 12.6], [-2.81, -9.41, 14.68], [-8.44, -11.29, 15.35], [-10.31, -11.29, 16.92], [-8.43, -9.41, 17.52], [-10.29, -11.26, 19.67], [-8.44, -9.37, 20.26], [-2.81, -7.53, 7.07], [-8.44, -5.65, 7.58], [-2.81, -7.53, 9.77], [-8.44, -5.64, 10.37], [-2.81, -5.64, 11.93], [-8.44, -7.53, 12.6], [-2.81, -5.64, 14.68], [-8.44, -7.53, 15.35], [-2.81, -7.52, 16.91], [-8.45, -5.64, 17.49], [-2.78, -7.45, 19.67], [-8.42, -5.61, 20.22], [-2.81, -3.76, 7.07], [-0.94, -1.88, 7.58], [-2.81, -3.76, 9.77], [-0.94, -1.88, 10.37], [-2.81, -1.88, 11.93], [-0.94, -3.76, 12.6], [-2.81, -1.88, 14.68], [-0.94, -3.76, 15.35], [-2.82, -3.76, 16.9], [-0.94, -1.89, 17.54], [-2.77, -3.76, 19.68], [-0.98, -1.86, 20.29], [-2.81, -0.0, 7.07], [-4.69, -13.17, 7.58], [-2.81, -0.0, 9.77], [-4.69, -13.17, 10.37], [-6.56, -13.17, 11.93], [-4.69, -15.05, 12.6], [-6.56, -13.17, 14.68], [-4.69, -15.05, 15.35], [-6.56, -15.05, 16.91], [-4.68, -13.17, 17.57], [-2.82, -0.01, 19.67], [-4.77, -13.2, 20.28], [-6.57, -0.0, 7.07], [-8.44, -13.17, 7.58], [-6.56, -0.0, 9.77], [-8.44, -13.17, 10.37], [-10.31, -13.17, 11.93], [-8.44, -15.05, 12.6], [-10.31, -13.17, 14.68], [-8.44, -15.05, 15.35], [-6.57, -0.0, 16.9], [-8.44, -13.18, 17.55], [-6.55, -0.04, 19.62], [-8.36, -13.13, 20.28], [-4.89, -6.51, 33.25], [-6.42, -4.89, 32.81], [-3.24, -6.09, 31.51], [-4.89, -4.5, 31.22], [-1.11, -3.5, 30.58], [-3.8, -6.22, 29.27], [-5.47, -4.64, 28.83], [-2.1, -5.77, 27.58], [-3.79, -4.21, 27.24], [-7.43, -3.21, 26.1], [-2.65, -5.91, 25.27], [-4.3, -4.37, 24.85], [-8.61, -5.56, 23.4], [-2.7, -3.97, 23.18], [-6.4, -2.3, 22.22], [-3.96, -10.27, 33.25], [-5.48, -8.65, 32.81], [-9.81, -9.85, 31.51], [-3.96, -8.27, 31.22], [-7.67, -7.26, 30.58], [-2.86, -9.99, 29.27], [-4.53, -8.4, 28.83], [-8.61, -9.53, 27.65], [-2.79, -7.95, 27.31], [-6.54, -6.66, 26.16], [-9.16, -9.67, 25.38], [-3.32, -8.12, 24.98], [-7.63, -9.31, 23.53], [-9.18, -7.71, 23.38], [-5.03, -7.24, 22.23], [-10.52, -14.03, 33.25], [-4.54, -12.41, 32.81], [-8.87, -13.61, 31.51], [-3.02, -12.03, 31.22], [-6.73, -11.03, 30.58], [-9.42, -13.75, 29.27], [-3.6, -12.16, 28.83], [-7.66, -13.33, 27.63], [-9.33, -11.74, 27.34], [-5.53, -10.68, 26.29], [-8.21, -13.46, 25.36], [-9.88, -11.85, 25.04], [-6.72, -13.07, 23.49], [-8.22, -11.44, 23.47], [-4.45, -10.72, 22.39], [-5.83, -2.75, 33.25], [-7.36, -1.12, 32.81], [-4.18, -2.32, 31.51], [-5.83, -0.74, 31.22], [-5.8, -14.79, 30.58], [-4.74, -2.46, 29.27], [-6.41, -0.88, 28.83], [-3.03, -2.05, 27.56], [-4.67, -0.46, 27.29], [-4.56, -14.78, 26.11], [-3.62, -2.2, 25.25], [-5.22, -0.55, 24.95], [-2.13, -1.8, 23.4], [-3.61, -0.14, 23.27], [-10.31, -13.56, 22.15]], "relaxed_positions_A": [[-6.57, -11.29, 7.07], [-4.69, -9.41, 7.58], [-6.56, -11.29, 9.77], [-4.69, -9.41, 10.37], [-6.56, -9.41, 11.93], [-4.69, -11.29, 12.6], [-6.56, -9.41, 14.68], [-4.69, -11.29, 15.35], [-6.56, -11.3, 16.97], [-4.69, -9.4, 17.55], [-6.55, -11.23, 19.76], [-4.65, -9.3, 20.17], [-6.57, -7.53, 7.07], [-4.69, -5.65, 7.58], [-6.56, -7.53, 9.77], [-4.69, -5.64, 10.37], [-6.56, -5.64, 11.93], [-4.69, -7.53, 12.6], [-6.56, -5.64, 14.68], [-4.69, -7.53, 15.35], [-6.57, -7.53, 16.92], [-4.69, -5.66, 17.53], [-6.63, -7.48, 19.66], [-4.67, -5.54, 20.22], [-6.57, -3.76, 7.07], [-4.69, -1.88, 7.58], [-6.56, -3.76, 9.77], [-4.69, -1.88, 10.37], [-6.56, -1.88, 11.93], [-4.69, -3.76, 12.6], [-6.56, -1.88, 14.68], [-4.69, -3.76, 15.35], [-6.56, -3.76, 16.92], [-4.69, -1.89, 17.55], [-6.58, -3.79, 19.64], [-4.63, -1.89, 20.27], [-2.81, -11.29, 7.07], [-8.44, -9.41, 7.58], [-2.81, -11.29, 9.77], [-8.44, -9.41, 10.37], [-2.81, -9.41, 11.93], [-8.44, -11.29, 12.6], [-2.81, -9.41, 14.68], [-8.44, -11.29, 15.35], [-10.31, -11.29, 16.95], [-8.44, -9.41, 17.51], [-10.25, -11.26, 19.73], [-8.42, -9.37, 20.25], [-2.81, -7.53, 7.07], [-8.44, -5.65, 7.58], [-2.81, -7.53, 9.77], [-8.44, -5.64, 10.37], [-2.81, -5.64, 11.93], [-8.44, -7.53, 12.6], [-2.81, -5.64, 14.68], [-8.44, -7.53, 15.35], [-2.81, -7.52, 16.94], [-8.45, -5.64, 17.5], [-2.76, -7.45, 19.71], [-8.42, -5.61, 20.2], [-2.81, -3.76, 7.07], [-0.94, -1.88, 7.58], [-2.81, -3.76, 9.77], [-0.94, -1.88, 10.37], [-2.81, -1.88, 11.93], [-0.94, -3.76, 12.6], [-2.81, -1.88, 14.68], [-0.94, -3.76, 15.35], [-2.82, -3.76, 16.95], [-0.93, -1.89, 17.57], [-2.78, -3.76, 19.74], [-0.98, -1.88, 20.31], [-2.81, -0.0, 7.07], [-4.69, -13.17, 7.58], [-2.81, -0.0, 9.77], [-4.69, -13.17, 10.37], [-6.56, -13.17, 11.93], [-4.69, -15.05, 12.6], [-6.56, -13.17, 14.68], [-4.69, -15.05, 15.35], [-6.56, -15.05, 16.95], [-4.67, -13.17, 17.61], [-2.83, -0.03, 19.71], [-4.76, -13.21, 20.34], [-6.57, -0.0, 7.07], [-8.44, -13.17, 7.58], [-6.56, -0.0, 9.77], [-8.44, -13.17, 10.37], [-10.31, -13.17, 11.93], [-8.44, -15.05, 12.6], [-10.31, -13.17, 14.68], [-8.44, -15.05, 15.35], [-6.56, 0.0, 16.93], [-8.44, -13.18, 17.56], [-6.56, -0.06, 19.67], [-8.37, -13.14, 20.29], [-4.89, -6.47, 33.2], [-6.42, -4.85, 32.76], [-3.24, -6.05, 31.46], [-4.89, -4.46, 31.17], [-1.11, -3.46, 30.53], [-3.8, -6.19, 29.23], [-5.47, -4.6, 28.78], [-2.06, -5.72, 27.57], [-3.76, -4.17, 27.21], [-7.41, -3.29, 26.1], [-2.62, -5.85, 25.24], [-4.26, -4.32, 24.83], [-8.58, -5.51, 23.38], [-2.68, -3.9, 23.12], [-6.38, -2.35, 22.26], [-3.95, -10.23, 33.2], [-5.48, -8.61, 32.76], [-9.81, -9.81, 31.46], [-3.95, -8.23, 31.17], [-7.67, -7.23, 30.53], [-2.86, -9.95, 29.23], [-4.53, -8.36, 28.78], [-8.57, -9.48, 27.63], [-2.76, -7.9, 27.29], [-6.53, -6.66, 26.12], [-9.15, -9.63, 25.36], [-3.29, -8.07, 24.96], [-7.6, -9.27, 23.54], [-9.16, -7.66, 23.35], [-5.03, -7.28, 22.2], [-10.52, -14.0, 33.2], [-4.54, -12.37, 32.76], [-8.87, -13.57, 31.46], [-3.02, -11.99, 31.17], [-6.73, -10.99, 30.53], [-9.42, -13.71, 29.23], [-3.59, -12.13, 28.78], [-7.62, -13.28, 27.62], [-9.3, -11.68, 27.32], [-5.53, -10.59, 26.23], [-8.23, -13.43, 25.36], [-9.87, -11.8, 25.03], [-6.7, -13.04, 23.59], [-8.2, -11.4, 23.47], [-4.5, -10.81, 22.34], [-5.83, -2.71, 33.2], [-7.36, -1.09, 32.76], [-4.18, -2.29, 31.46], [-5.83, -0.7, 31.17], [-5.79, -14.75, 30.53], [-4.73, -2.42, 29.23], [-6.41, -0.84, 28.78], [-2.98, -2.01, 27.56], [-4.64, -0.42, 27.27], [-4.58, -14.63, 26.12], [-3.57, -2.15, 25.24], [-5.21, -0.54, 24.95], [-2.07, -1.74, 23.43], [-3.58, -0.11, 23.25], [-10.26, -13.61, 22.18]], "largest_force_eV_per_A": 0.069}, "run_times": ["structure search with the learned potential PET-MAD and D3 (156 atoms): 168 s on 16 vCPUs (Intel Xeon).", "r²SCAN+rVV10 relaxation of a slab in our DFT code, 5 runs (60 to 156 atoms): 110 to 962 s each on 16 vCPUs (Intel Xeon).", "r²SCAN+rVV10 single point of a slab in our DFT code, 5 runs (60 to 156 atoms): 106 to 299 s each on 16 vCPUs (Intel Xeon)."]}